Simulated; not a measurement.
{"formula": "Cu2ZnGeS4", "space_group": "I-42m", "property": "phonon-limited carrier mobility", "of": {"carriers": "electrons"}, "method": {"name": "Iterated Boltzmann equation with all phonons and electron–phonon matrix elements in PBEsol at the structure given, dipoles and quadrupoles included, on bands that our own script fitted to HSE06's, with spin–orbit coupling in the bands but not in the permittivities", "program": "ABINIT 10.8.3, and our DFT code for HSE06's bands", "known_error": "It leaves out defects, dopants and two-phonon scattering, and in our tests on ten mobilities it gave 0.7 to 3.2 times the measured value, and typically 1.7 times."}, "notes": ["The conductivity mass is the harmonic mean over three axes.", "Values without an axis are means over directions.", "The acoustic phonons' share is that of the resistivity's mean over directions, on the coarser mesh of wavevectors.", "The remaining notes are on the crystal's structure and ground state.", "r²SCAN puts Cu's and Ag's filled d levels too high, so such a compound's gap is typically 0.6 to 1.1 eV too narrow, and can close."], "caution": "Some of these results are doubtful; see the notes after them.", "values": {"drift_mobility_300K_cm2_per_V_s": 870, "drift_mobility_by_axis_300K_cm2_per_V_s": {"a": 840, "c": 940}, "weighted_mobility_300K_cm2_per_V_s": 85, "diffusion_coefficient_300K_cm2_per_s": 22, "momentum_relaxation_time_300K_fs": 110, "acoustic_branches_share_of_resistance_to_nearest_5_percent": 0, "conductivity_mass_300K_in_electron_masses": 0.23, "conductivity_mass_by_axis_300K_in_electron_masses": {"a": 0.22, "c": 0.25}, "density_of_states_mass_of_all_valleys_300K_in_electron_masses": 0.21, "effective_density_of_states_300K_1e19_per_cm3": 0.24, "modelled_seebeck_coefficient_at_1e18_per_cm3_300K_microvolt_per_K": -250, "modelled_highest_power_factor_300K_microwatt_per_cm_K2": 10, "electronic_permittivity": 7.5, "static_permittivity": 10.0, "highest_phonon_energy_meV": 48}, "structure": {"cell": {"a": 5.28, "c": 10.626}, "sites": [["Cu", "4d", 0, 0.5, 0.25], ["Zn", "2a", 0, 0, 0], ["Ge", "2b", 0, 0, 0.5], ["S", "8i", 0.2422, 0.2422, 0.373]], "relaxed_in": "r²SCAN", "starting_structure": "a calculated one from the Materials Project"}, "ground_state": {"method": "r²SCAN", "program": "our DFT code", "energy_above_hull_meV_per_atom": 0, "magnetic_order": "none"}, "notes_on_the_results": {"notes": ["The electrons lie in one valley at Γ. The band's next minimum is 0.20 eV further from the gap, in two valleys at the zone-boundary point k = (0.5, 0.5, 0) in the cell's reciprocal vectors.", "The permittivities are PBEsol's, with its gap widened by 1.27 eV, as much as HSE06 widens it between PBEsol's edges. 1/ε∞ − 1/ε₀, together with the polar phonons' energy, sets how strongly those of long wavelength scatter. At shorter wavelengths the scattering keeps more of PBEsol's own screening.", "The Seebeck coefficient and the power factor are from a model with these carriers alone, in which the conductivity is a power of the energy, fitted to the Boltzmann equation's solution. The power factor is the highest within the doping that the model covers, at about 3 × 10¹⁸ per cm³. The model leaves out scattering by dopants, screening by their carriers, and phonon drag. In our tests on 19 samples of seven crystals, within the doping that it covers, it gave 0.3 to 1.4 times the measured Seebeck coefficients, and typically 0.8 times. It gave 1.2 to 6 times four measured power factors. With a third as many wavevectors the power factor is 8% higher.", "With PBEsol's own bands (conductivity mass 0.14 mₑ) and electronic permittivity (10.2), the mobility would be about 3.4 times as high. With a third as many wavevectors for the carriers, the mobility is 10% higher, so a finer mesh would probably lower it further. That is for the mean. The coarser mesh gives 910 in the basal plane and 1,100 along c.", "PBEsol's direct gap at the edge is only 0.37 eV, so it mixes the valence and conduction states too much, which tends to make the mobility too high."]}, "run_times": {"this_property": ["ABINIT, PBEsol search for band valleys with its ground state (8 atoms, bands with spin–orbit coupling): 60 min on 32 vCPUs (AMD EPYC).", "ABINIT, PBEsol DFPT electron–phonon coupling with its ground state and iterative Boltzmann mobilities (8 atoms, 3×3×3 q-mesh, k-meshes up to 66×66×66 near the band edge, bands with spin–orbit coupling): 5.6 h on 60 vCPUs (Intel Xeon)."]}}